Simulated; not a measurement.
{"series": "Al(C2H5)* → Al* + C2H5* on Al₃Ti(110)", "what_changes": "the layer that covers the face", "about": "These values are gathered from the members' own records, and the series may have further members that aren't given here. A pair of members is compared in the methods that have both. The methods disagree on it if two put it in opposite orders, each by more than any stated margin, and it's otherwise too close to tell if one is within that margin. Signs are counted likewise. A percentage is null where the mean size is within the margin. Agreement between methods doesn't show that they're right.", "quantities": [{"quantity": "the top above the reactants, in eV", "methods_and_checks": ["Plane-wave PAW DFT. rev-vdW-DF2 made the structures and vibrations, from starts that learned potentials proposed, and r²SCAN+rVV10, optB88-vdW and RPBE are single points on those structures. optB88-vdW is close kin to rev-vdW-DF2, so their agreement shows little. RPBE has no dispersion, so it binds large fragments too weakly, to the slab and to each other. A star marks what is adsorbed. Energies are electronic, with no zero-point energy unless they say so. PET-MAD ran with D3 dispersion. A covered cell keeps its whole layer, and no barrier to getting through that is counted. Against 15 barriers of small molecules on Ru, Rh, Ir and NiAl, derived from measurements (three are those of functionals that match molecular beams, one of them RPBE), the mean absolute error was 0.41 eV (46% of the mean size) in rev-vdW-DF2, 0.50 (55%) in r²SCAN+rVV10, 0.35 (39%) in optB88-vdW and 0.16 (18%) in RPBE. On average rev-vdW-DF2 put the 7 from the gas 0.56 eV (77%) too low, the 5 splittings on the surface 0.29 eV (31%) too low and the 3 recombinations 0.28 eV (22%) too high. In rev-vdW-DF2, 29 differences between them of over 0.2 eV (0.87 on average) were 58% off, and 86% had the right sign. So rev-vdW-DF2 missed our pass mark (0.2 eV and 25%, with differences under 50% off and 85% right in sign). RPBE met it. Trends between faces are barely tested. No measured case had a halogen, a precursor or a large ligand, or was on Mo or a silicide. That check is of clean faces. Among spectators only two values were checked, water's binding among O on Ru and CO's barrier to burning among O on Rh (with 0.44 of a layer, against the measured 0.5), and the mean absolute error was 0.18 eV (20% of the mean size) in rev-vdW-DF2, 0.33 (37%) in r²SCAN+rVV10, 0.18 (21%) in optB88-vdW and 0.27 (30%) in RPBE. These are too few for a pass."], "members": [{"member": "none", "rev-vdW-DF2": 1.06, "r²SCAN+rVV10": 1.08, "optB88-vdW": 1.06, "RPBE": 1.23}, {"member": "C*, 15 in the cell, or 10.7 a nm²", "note": "Its own record lists doubts. ", "rev-vdW-DF2": 0.75, "r²SCAN+rVV10": 0.67, "optB88-vdW": 0.82, "RPBE": 0.81}], "agreement": {"margin": 0.05, "all methods but RPBE": {"on_each_member's_sign": {"agree": 2, "disagree": 0}, "on_each_pair's_order": {"agree": 1, "disagree": 0}}, "all methods": {"on_each_member's_sign": {"agree": 2, "disagree": 0}, "on_each_pair's_order": {"agree": 1, "disagree": 0}}, "r²SCAN+rVV10 against rev-vdW-DF2": {"on_each_member's_sign": {"agree": 2, "disagree": 0}, "on_each_pair's_order": {"agree": 1, "disagree": 0}, "mean_difference": -0.03, "mean_absolute_difference_as_percent_of_the_mean_size": 5.5, "mean_absolute_difference_in_changes_between_members_as_percent_of_their_mean_size": 32.3}, "optB88-vdW against rev-vdW-DF2": {"on_each_member's_sign": {"agree": 2, "disagree": 0}, "on_each_pair's_order": {"agree": 1, "disagree": 0}, "mean_difference": 0.035, "mean_absolute_difference_as_percent_of_the_mean_size": 3.9, "mean_absolute_difference_in_changes_between_members_as_percent_of_their_mean_size": 22.6}, "RPBE against rev-vdW-DF2": {"on_each_member's_sign": {"agree": 2, "disagree": 0}, "on_each_pair's_order": {"agree": 1, "disagree": 0}, "mean_difference": 0.115, "mean_absolute_difference_as_percent_of_the_mean_size": 12.7, "mean_absolute_difference_in_changes_between_members_as_percent_of_their_mean_size": 35.5}}}]}